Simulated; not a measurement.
{"formula": "BaSc2F8", "space_group": "C2/m", "property": "phonon spectrum", "method": {"name": "harmonic phonons by finite displacements in r²SCAN", "program": "The DFT code for the forces and phonopy 4.13 for the interpolation, with our own scripts for the force constants and sums", "known_error": "In our tests of r²SCAN on insulators without moments, the highest optical frequency at Γ, without any longitudinal shift, was typically 1.3% from the measured one (91 crystals) and the entropy at 298 K 1.2% (62), with nine in ten within about 6 and 4%, but one soft polar mode was 30% too low."}, "notes": ["The force constants are from frozen waves at 9 distinct wavevectors, on a superlattice that is at least 13 Å across.", "The LO–TO splitting is from Born charges and ε∞ found by perturbation theory with r²SCAN.", "The optical frequencies at Γ are without the shift of the longitudinal modes.", "The sums over the modes are given whether or not the crystal survives to each temperature, and leave out anharmonicity and thermal expansion.", "An instability between the calculated wavevectors could be missed, as could a weak one to a uniform strain.", "The Debye temperature is that of a Debye spectrum with the same mean frequency, and can lie far from the usual one, which rests on the sound waves.", "The dispersion's lines are in the reciprocal axes of the conventional cell, and run from Γ up to the wave that doubles the primitive cell. A point with * is interpolated, which is least sure for the lowest branches, and can make a real mode imaginary. At ζ = 0 the longitudinal modes have their shift for that direction.", "Wavevectors q are in the reciprocal axes of the conventional cell. After ≡ comes the shortest equivalent one.", "The remaining notes are on the crystal's structure and ground state.", "The gap of a halide in r²SCAN is typically 25 to 35% too narrow, by our tests."], "values": {"has_imaginary_modes": false, "highest_frequency_cm-1": 546, "optical_frequencies_at_gamma_cm-1": [110, 111, 129, 150, 168, 173, 191, 198, 201, 215, 240, 242, 253, 270, 290, 291, 298, 312, 338, 342, 344, 351, 359, 365, 371, 389, 406, 466, 480, 486], "highest_longitudinal_frequency_at_gamma_cm-1": 546, "frequencies_at_zone_boundary_cm-1": {"q = (1, 0, 0) ≡ (0, 1, 0)": [62, 83, 83, 98, 118, 137, 147, 159, 174, 178, 213, 220, 223, 234, 235, 241, 267, 276, 285, 285, 319, 326, 348, 363, 366, 381, 391, 412, 423, 428, 477, 500, 514], "q = (1/2, 1/2, 0)": [75, 94, 94, 106, 118, 127, 145, 161, 184, 196, 209, 213, 225, 240, 243, 249, 272, 275, 279, 281, 315, 324, 342, 356, 369, 388, 389, 399, 436, 446, 458, 480, 541], "q = (1/2, 1/2, 1/2)": [77, 103, 107, 132, 135, 151, 166, 166, 188, 202, 213, 217, 220, 241, 242, 264, 268, 284, 297, 305, 319, 339, 352, 361, 373, 382, 389, 435, 437, 442, 444, 491, 503], "q = (1, 0, 1/2) ≡ (0, 1, 1/2)": [91, 100, 102, 123, 125, 131, 163, 178, 180, 184, 195, 207, 216, 223, 242, 256, 292, 297, 303, 336, 342, 343, 357, 366, 370, 387, 389, 412, 429, 429, 440, 494, 500], "q = (0, 0, 1/2)": [94, 106, 122, 127, 135, 139, 161, 161, 196, 206, 206, 220, 237, 247, 257, 265, 268, 280, 296, 297, 308, 339, 341, 350, 353, 379, 397, 409, 421, 443, 474, 488, 507]}, "dispersion_cm-1": {"(ζ, 0, 0)": {"ζ = 0": [0, 0, 0, 110, 111, 148, 150, 168, 180, 198, 201, 204, 215, 240, 242, 253, 270, 290, 291, 304, 338, 342, 343, 351, 359, 365, 371, 389, 406, 466, 480, 486, 533], "ζ = 1/2*": [54, 71, 98, 117, 122, 134, 153, 160, 178, 201, 203, 216, 219, 239, 246, 250, 270, 273, 276, 294, 312, 331, 331, 362, 366, 381, 382, 409, 435, 448, 462, 490, 531], "ζ = 1": [62, 83, 83, 98, 118, 137, 147, 159, 174, 178, 213, 220, 223, 234, 235, 241, 267, 276, 285, 285, 319, 326, 348, 363, 366, 381, 391, 412, 423, 428, 477, 500, 514]}, "(0, ζ, 0)": {"ζ = 0": [0, 0, 0, 110, 111, 129, 168, 172, 173, 191, 198, 201, 215, 240, 242, 253, 283, 291, 298, 312, 338, 342, 344, 351, 359, 365, 371, 389, 406, 453, 466, 480, 546], "ζ = 1/2*": [33, 52, 99, 107, 117, 130, 139, 155, 172, 192, 203, 208, 223, 236, 239, 258, 260, 284, 295, 299, 326, 329, 347, 360, 377, 378, 378, 383, 415, 454, 467, 485, 535], "ζ = 1": [62, 83, 83, 98, 118, 137, 147, 159, 174, 178, 213, 220, 223, 234, 235, 241, 267, 276, 285, 285, 319, 326, 348, 363, 366, 381, 391, 412, 423, 428, 477, 500, 514]}, "(0, 0, ζ)": {"ζ = 0": [0, 0, 0, 110, 116, 137, 150, 168, 176, 192, 198, 201, 215, 240, 253, 258, 270, 290, 291, 305, 333, 338, 342, 351, 359, 363, 365, 389, 406, 466, 480, 486, 535], "ζ = 1/4*": [64, 68, 104, 124, 132, 143, 159, 179, 185, 186, 189, 207, 234, 246, 254, 259, 274, 282, 284, 304, 321, 334, 341, 351, 362, 375, 383, 391, 401, 458, 472, 501, 525], "ζ = 1/2": [94, 106, 122, 127, 135, 139, 161, 161, 196, 206, 206, 220, 237, 247, 257, 265, 268, 280, 296, 297, 308, 339, 341, 350, 353, 379, 397, 409, 421, 443, 474, 488, 507]}}, "density_of_states": {"bin_width_cm-1": 40, "percent_of_modes": [0, 3, 8, 9, 11, 11, 10, 10, 10, 10, 6, 6, 5, 1]}, "mean_frequency_cm-1": 276, "mean_frequency_by_element_cm-1": {"Ba": 110, "Sc": 281, "F": 296}, "debye_temperature_of_the_mean_frequency_K": 530, "widest_gap_cm-1": 0, "zero_point_energy_meV_per_atom": 51.4, "vibrational_free_energy_meV_per_atom": {"50 K": 51, "100 K": 50, "200 K": 39, "298 K": 20, "600 K": -79, "1000 K": -267}, "vibrational_entropy_J_per_K_mol_atoms": {"50 K": 1.3, "100 K": 5.4, "200 K": 14.9, "298 K": 22.8, "600 K": 38.7, "1000 K": 51.1}, "isochoric_heat_capacity_J_per_K_mol_atoms": {"50 K": 3.1, "100 K": 9.5, "200 K": 17.8, "298 K": 21.2, "600 K": 23.9, "1000 K": 24.6}, "isochoric_specific_heat_at_298_K_J_per_g_K": 0.614, "mean_on_site_force_constant_N_per_m": {"Ba": 118, "Sc": 242, "F": 113}, "rms_displacement_along_one_axis_at_298_K_Å": {"Ba": 0.081, "Sc": 0.072, "F": 0.097}, "rms_displacement_along_one_axis_at_0_K_Å": {"Ba": 0.036, "Sc": 0.041, "F": 0.061}, "rms_displacement_by_axis_at_298_K_Å": {"Ba": {"a": 0.088, "b": 0.078, "c": 0.078}, "Sc": {"a": 0.07, "b": 0.074, "c": 0.07}, "F": {"a": 0.1, "b": 0.093, "c": 0.097}}}, "structure": {"cell": {"a": 6.61, "b": 10.093, "c": 4.097, "beta": 98.14}, "sites": [["Ba", "2a", 0, 0, 0], ["Sc", "4h", 0, 0.3265, 0.5], ["F", "4g", 0, 0.2697, 0], ["F", "4i", 0.4043, 0, 0.2348], ["F", "8j", 0.1893, 0.1429, 0.5566]], "relaxed_in": "r²SCAN", "starting_structure": "a calculated one from the Alexandria database"}, "ground_state": {"method": "r²SCAN", "program": "dft", "energy_above_hull_meV_per_atom": 16, "magnetic_order": "none"}, "notes_on_the_results": {"notes": ["The zone's boundary is listed only where a wave doubles the cell. The softest mode there has 72% of its kinetic energy on Ba and 20% on F, and moves the atoms mostly along a. Ba moves furthest.", "The spectrum has no gap wider than 6 cm⁻¹."]}, "run_times": {"this_property": ["r²SCAN single point, 23 runs (11 atoms, 128 k-points): 12 to 21 s each on 4 vCPUs (AMD EPYC), summing to 7.0 min.", "r²SCAN single point, 102 runs: from 8 s (22 atoms, 64 k-points) to 39 s (44 atoms, 32 k-points) on 16 vCPUs (AMD EPYC), summing to 29 min.", "r²SCAN DFPT permittivity and Born charges with their ground state (11 atoms, 80 k-points, further k-points of its own for the field's response): 10 s on 16 vCPUs (AMD EPYC).", "phonopy, phonon spectrum and thermal properties from given force constants (11 atoms): 4 s on 4 vCPUs (AMD EPYC).", "phonopy, phonon density of states from given force constants (11 atoms): 3 s on 4 vCPUs (AMD EPYC).", "phonopy, phonon dispersion from given force constants (11 atoms): 2 s on 4 vCPUs (AMD EPYC).", "Together these used 8.2 vCPU-hours."]}}